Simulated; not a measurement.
{"formula": "ZnCN2", "space_group": "I-42d", "property": "point defect", "of": {"defect": "Mg on Zn's site"}, "method": {"name": "HSE06 supercell at one k-point, with the atoms relaxed from where r²SCAN left them after a search in PBEsol, and corrected for its size, with r²SCAN's changes of energy in a larger supercell of 160 atoms", "program": "VASP 6.6.1, with our DFT code for the band gap and the permittivities, and pydefect 0.10.1 for the correction", "known_error": "This sort of defect wasn't checked systematically, but donors' levels deeper than 0.1 eV were 0.3 eV from measured ones on average, and anion vacancies' 0.5 eV; it binds localised holes less deeply than our study in r²SCAN, by up to 2 eV in the widest gaps; those tests had no larger supercell and no relaxation in the hybrid."}, "notes": ["Charges from +2 to −2 were calculated, in a supercell of 64 atoms whose images lie 10.3 Å apart. There, at one mean-value k-point, away from Γ, VASP relaxed 21 defect structures with PBEsol, and then, with r²SCAN, the best at each charge that the defect held. A relaxation stops, often at its first step in the second functional, once it is predicted to gain under 4 meV more in the first or 8 meV in the second, and that gain is counted. One that runs out of steps may have up to 50 meV left. The size correction (after Kumagai and Oba) uses a static permittivity of 5.7 to 8.7 by axis.", "An electron that might trap itself beside it wasn't sought. This Mg has its usual valence at a charge of 0, so at −2 the last electrons may be trapped on the host's atoms beside it. Only the nearest neighbours are listed, so longer bonds may be left out.", "The remaining notes are on the crystal's structure and ground state.", "The gap in r²SCAN is typically 20 to 30% too narrow, by our tests."], "caution": "Some of these results are doubtful; see the notes after them.", "structure": {"cell": {"a": 8.786, "c": 5.411}, "sites": [["Zn", "8d", 0.0464, 0.25, 0.125], ["C", "8d", 0.5685, 0.25, 0.125], ["N", "16e", 0.0723, 0.6912, 0.4202]], "relaxed_in": "r²SCAN", "starting_structure": "a measured one from the Crystallography Open Database"}, "values": {"host_band_gap_eV": 4.92, "stable_charges": null, "transition_levels": [{"charges": "0/-2", "above_valence_band_eV": null, "below_conduction_band_eV": null}]}, "ground_state": {"method": "r²SCAN", "program": "our DFT code", "energy_above_hull_meV_per_atom": 0, "magnetic_order": "none"}, "notes_on_the_results": {"notes": ["VASP then relaxed the perfect cell and four of the defect's structures in HSE06, on the same lattice. The perfect cell's atoms moved by up to 0.01 Å, which gained 0.06 eV, and the defect's structures were given the same moves beforehand. The valence-band top is the perfect cell's highest level, moved by r²SCAN's step from its k-point to the true top. The gap of 4.92 eV is HSE06's by our DFT code on r²SCAN's structure, plus the 0.02 eV by which relaxing widened it at the cell's k-point.", "The study in r²SCAN has these doubts. At a charge of −2, but for the move of the conduction-band bottom to HSE06's, electrons are bound hardly more deeply than in the perfect crystal, if at all, and may lie on the host. So that charge isn't counted. Whether a charge more negative than 0 is stable isn't known, since that turns on an energy that this method can't give. The hybrid started only from its structures, so a level beside a charge of −2 isn't settled here either.", "With r²SCAN, VASP also relaxed the states that are stable or nearly so in a larger supercell, of 160 atoms whose images lie 13.6 Å apart, and corrected them likewise. That changed their energies by −0.03 eV at +1, −0.01 eV at 0 and −0.51 eV at −2. HSE06 wasn't run in that cell, and its energies at those charges are given the same changes.", "As the Fermi level rises through the gap, the defect's charge seems to go from 0 to −2. (0/−2) isn't settled: at a charge of −1, its hole might trap itself in so polar a crystal, and no distortion that would trap it was calculated. Whatever that state's energy, the charges 0 and −2 cross 4.62 eV above the valence-band top and 0.29 eV below the conduction-band bottom. The charge of 0 may not be stable at all, since the state at a charge of −1 may lie lower. No positive state was found to be stable in the gap (though the crossing (+2/0) lies only 0.22 eV inside the valence band).", "Counting from the valence-band top, the study from r²SCAN's energies, in HSE06's gap of 4.90 eV on r²SCAN's structure, has (+1/0) at 0.22 eV; (0/−2) unsettled at 4.45 eV. That study's energy at a charge of +1 isn't plain r²SCAN's, whose self-interaction tends to spread a carrier. The trapped hole's energy is taken from its orbital, as calculated in the same structure without that carrier. Not all of that study's levels are settled.", "At a charge of 0, it has 4 N at 2.02 to 2.06 Å, where Zn had 4 N at 1.98 to 2.03 Å. At a charge of −2, it has 4 N at 2.02 to 2.06 Å, where Zn had 4 N at 1.98 to 2.03 Å, and one C atom has moved 0.7 Å away from the defect's site.", "At a charge of +2 it can rearrange, but the best such structure that was found misses being stable by 0.44 eV where it comes nearest: it has 4 N at 2.02 to 2.13 Å, where Zn had 4 N at 1.98 to 2.03 Å (of which 1 N is now 2.72 Å away), and lies 1.2 Å off the site, and 2 N atoms have moved 1.0 to 1.1 Å off their sites.", "The defect's own relaxation in HSE06 gained 0.12 eV at +2, 0.03 eV at +1, 0.01 eV at 0 and 0.04 eV at −2.", "HSE06 often makes so wide a gap too narrow, by a few tenths of an eV or, in the widest, by over 2 eV, so levels may lie further from one edge or both than is given, and one just inside the true gap may be missed.", "The remaining notes are on the crystal's structure and ground state.", "Learned potentials relaxed some other structures of this formula and put them higher, and DFT didn't calculate them, so one may still be lower."]}, "run_times": {"this_property": ["Our DFT code, r²SCAN single point (16 atoms, 45 k-points): 4 s on 4 vCPUs (AMD EPYC).", "Our DFT code, HSE06 single point with band energies (16 atoms, 45 k-points, bands at 4 k-points): 52 s on 16 vCPUs (AMD EPYC).", "Our DFT code, r²SCAN single point with band energies (16 atoms, 6×6×6 k-mesh, bands at 4 k-points): 13 s on 4 vCPUs (AMD EPYC).", "Our DFT code, r²SCAN DFPT Γ-point phonons, permittivity and Born charges with their ground state (16 atoms, 45 k-points, further k-points of its own for the field's response): 22 s on 16 vCPUs (AMD EPYC).", "pydefect, finite-size charge corrections, 32 runs: 2 to 4 s each on 4 vCPUs, summing to 86 s.", "Its runs, timed or not, include those on the perfect crystal, and the semilocal search for the defect's structures."]}}